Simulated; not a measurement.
{"formula": "ZnCr2Se4", "space_group": "Fd-3m", "property": "relaxed structure and ground state", "method": {"name": "rev-vdW-DF2", "program": "VASP 6.6.1", "in_general": "The crystal is relaxed with density functional theory in VASP, a plane-wave PAW code, using rev-vdW-DF2, a nonlocal van der Waals functional, with spin. DFT starts from a learned potential's guess (PET-MAD or PET-OMat) where that lies near the starting structure, and from the starting structure too where the guess goes far. A few collinear magnetic orders are tried wherever a moment survives, and the relaxation keeps the starting symmetry unless such an order lowers it. All this is at 0 K, for perfectly ordered crystals, without zero-point energy, spin–orbit coupling or a Hubbard U. VASP gives the energies, forces and stresses, and our own optimiser moves the atoms and the cell, with the stress corrected for the finite cutoff.", "caveats": ["This functional's exchange is a GGA's, which makes a magnetic insulator's gap far too narrow, or closes it. In our test rev-vdW-DF2 gave NiCl₂ 1.0 eV, where HSE06 gave 4.2.", "The ground state's runs didn't search the filling of the open d or f shell, so a state of lower energy, perhaps with a gap, may have been missed."]}, "notes": ["This functional's exchange is a GGA's, which makes a magnetic insulator's gap far too narrow, or closes it. In our test rev-vdW-DF2 gave NiCl₂ 1.0 eV, where HSE06 gave 4.2."], "caution": "Some of these results are doubtful; see the notes after them.", "values": {"volume_Å3_per_atom": 20.81, "density_g_per_cm3": 5.53, "formation_energy_eV_per_atom": -0.568, "band_gap_eV": 0.0, "magnetic_order": "ferromagnetic", "net_spin_moment_μB_per_formula_unit": 6.0, "largest_atomic_spin_moment_μB": 2.81}, "structure": {"origin_choice": 2, "cell": {"a": 10.524}, "sites": [["Zn", "8a", 0.125, 0.125, 0.125], ["Cr", "16d", 0.5, 0.5, 0.5], ["Se", "32e", 0.2601, 0.2601, 0.2601]], "relaxed_in": "rev-vdW-DF2", "starting_structure": "a calculated one from the Materials Project", "before_relaxation": {"space_group": "Fd-3m", "origin_choice": 2, "cell": {"a": 10.542}, "sites": [["Zn", "8a", 0.125, 0.125, 0.125], ["Cr", "16d", 0.5, 0.5, 0.5], ["Se", "32e", 0.2596, 0.2596, 0.2596]]}}, "notes_on_the_results": {"notes": ["Relaxed ZnCr₂Se₄: space group Fd-3m, 14 atoms in the primitive cell, 20.81 Å³ per atom, 5.53 g/cm³", "Neighbours: Zn has 4 Se at 2.46 Å [ZnSe₄ tetrahedron]. Cr has 6 Se at 2.53 Å [CrSe₆ octahedron, angles 85 to 95°]. Se has 1 Zn at 2.46 Å and 3 Cr at 2.53 Å. The shortest Cr–Cr distance is 3.72 Å.", "Formation energy: −0.568 eV per atom, from hcp Zn (space group P6_3/mmc), antiferromagnetic bcc Cr (space group Im-3m) and trigonal Se (space group P3_121).", "Magnetism: undecided, since the lowest states are too close to rank with confidence. One has opposed spins and no net moment, and the results here are for another, which is ferromagnetic, with a net moment of 6.00 μB per formula unit (μ₀M = 0.480 T). The moments within atomic spheres, whose radii are about 0.4 of each atom's shortest bond and so grow with it, are Cr 2.81, Se −0.07 μB.", "This is the lowest state found from seven collinear starts. On the structure relaxed from parallel spins, rougher runs with fewer k-points give the states these energies in meV per Cr, by the share of Cr–Cr pairs that are opposed: parallel, 0; 1/3 at 3.72 Å and 2/3 at 7.44 Å, +4.6; half at 3.72 Å and 2/3 at 7.44 Å, +14.9; 2/3 at 3.72 Å and 2/3 at 7.44 Å, +25. With each relaxed and with the full k-points, the best other state lies 2.3 meV per Cr higher. The gap depends on the order: in rev-vdW-DF2 and on the same k-points, the other state, with opposed spins and no net moment, has a gap of 0.67 eV. The list leaves out further states, from +28 up.", "Band gap (rev-vdW-DF2): none, or under 0.05 eV, as the valence and conduction bands touch or nearly do. The density of states at the Fermi level, averaged over about 0.1 eV, is under 0.02 per eV per atom. It is a half-metal: the majority spin has a gap of 0.56 eV, with the Fermi level 0.14 eV above the gap's lower edge."]}, "run_times": {"this_calculation": ["VASP, rev-vdW-DF2 single point, 7 runs (14 atoms): from 46 s (5×5×5 k-mesh, light settings) to 7.2 min (6×6×6 k-mesh, spin-polarised) on 16 vCPUs, summing to 17 min.", "VASP, rev-vdW-DF2 single point, 4 runs (28 atoms, spin-polarised): from 3.6 min (54 k-points, light settings) to 6.9 min (108 k-points) on 32 vCPUs (AMD EPYC), summing to 21 min.", "The learned potential PET-OMat, finite-difference Hessian to precondition DFT's relaxation, 2 runs: 6 s (14 atoms) and 12 s (28 atoms) on 4 vCPUs.", "VASP, rev-vdW-DF2 relaxation (14 atoms, 4×4×4 k-mesh, spin-polarised, 3 steps): 4.9 min on 16 vCPUs (AMD EPYC).", "VASP, rev-vdW-DF2 relaxation (28 atoms, 36 k-points, spin-polarised, 4 steps): 21 min on 32 vCPUs (AMD EPYC).", "VASP, rev-vdW-DF2 single point with band energies (14 atoms, 6×6×6 k-mesh, bands at 118 k-points, spin-polarised): 15 min on 16 vCPUs (AMD EPYC).", "Together these used 32 vCPU-hours."]}}